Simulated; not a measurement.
{"property": "capture of carriers at a defect's level", "host": "monoclinic HfO₂", "formula": "HfO2", "space_group": "P2_1/c", "defect": "Ti on a site of Hf next to a vacancy of Hf", "symbol": "Ti_Hf–v_Hf", "level": "(-1/-2)", "series": ["Capture at the levels of Ti_Hf–v_Hf in monoclinic HfO₂", "Capture at the (-1/-2) level of Ti_Hf in monoclinic HfO₂, alone and with a neighbouring defect", "Capture at the (-1/-2) level of v_Hf in monoclinic HfO₂, alone and with a neighbouring defect"], "method": "Every value is calculated by DFT, and not measured, in our plane-wave PAW DFT code. Each is under its method's name: the screened hybrid HSE06; DD-r²SCAN, which is r²SCAN with a share of 1/ε∞ = 0.22 of unscreened exact exchange; the middle-range hybrid HISS; or plain r²SCAN, whose gap is too narrow. The cell has 144 sites, on r²SCAN's lattice, with one mean-value k-point and smooth cutoffs centred on 510 eV (HSE06 and HISS) and 540 eV (DD-r²SCAN and r²SCAN). Each charge's start came from a search of many sites, shapes and spins in r²SCAN and HSE06, on an earlier build. HSE06 relaxed those starts. To find two states that a downhill path joins, one charge's structure is then given the other charge and relaxed. Each method relaxed both states at those spins, and followed each along the line through the minima, with closed shells kept unpolarised. Lower electronic states were searched for at both minima's structures, and not at the other points. The points take a looser SCF tolerance than the default, which moved a test's energy by under 0.2 meV. Where the carrier leaves its orbital on the defect, the difference of the two curves is extended as a straight line. Levels have Kumagai and Oba's correction (Phys. Rev. B 89, 195205), and count from that method's own band edges. The ions beyond the cell are added, as a second vibration that a point charge displaces, to the relaxation energies, Huang–Rhys factors, light, barriers and cross-sections. Cross-sections follow Alkauskas, Yan and Van de Walle (Phys. Rev. B 90, 075202), on each method's anharmonic curves. All take HSE06's electron–phonon coupling with the bands within 26 meV of the edge, uncorrected for the cell's charge, and a point charge's Sommerfeld factor at HSE06's harmonic mean mass. That analysis is by our own code. There is no spin–orbit coupling, dispersion term, vibrational entropy or narrowing of the gap by vibrations.", "lab_check": {"result": "This kind missed most of the marks that were set before it was compared with measurements. Only its levels passed. The figures are HSE06's, mostly for Si, Ge and GaN, and no gate oxide or silicon nitride was checked.", "levels": "Passed in HSE06 and DD-r²SCAN, and missed in the other two. 55 of 57 were found, and missed by 0.13 eV on average (10% of the gap), and by up to 0.67. DD-r²SCAN's missed by 0.13, HISS's by 0.18 and r²SCAN's by 0.28. Differences within a host missed by 0.14 eV, which is 90% of their mean size, though those over 0.2 eV had the right sign in 93% of pairs. The only three in oxides (Ga₂O₃ and ZnO) were all about 0.4 eV too shallow (34 to 71% of their depth). HSE06's gaps of GaN and AlN are 8% too narrow, and the other hybrids' 5 to 16% too wide. Oxides' gaps may be further off.", "relaxation_energies": "Missed. 20 were too large by 0.17 eV on average (53% of the measured mean), as an offset and not a factor, and the other hybrids' were larger still. In GaN about 0.07 eV of that comes from how the measured ones are defined. Changes within a host were good to 28%, and those over 0.1 eV had the right sign in 96% of pairs. Ten phonon energies were 37% too low, largely as they leave out the ions beyond the cell.", "light": "Missed. All 16 energies were too low, by 0.45 eV on average (17%; DD-r²SCAN's missed by 12% and HISS's by 11%) and by up to 1.3 in ZnO, though changes over 0.2 eV within a host all had the right sign. Ten widths in GaN were within 11% on average, but their order was unreliable.", "cross_sections": "Missed badly. 30 of 44 got a value. The 16 that release under three times their relaxation energy were off by a median factor of 10, and by up to 10⁵. The other 14 were off by a median factor of about 6,000, and by up to 10¹⁰ or more, nearly all too low, as were all 7 at attractive centres.", "barriers": "Missed. The cross-sections' own had a value for only 11, which missed by 0.02 eV on average, or as much as their size. Of the 16 classical barriers on the curves, 8 were under 0.1 eV, and the rest were 0.12 to 2.3 eV. So a high barrier or a small cross-section here doesn't show that the real capture is slow."}, "known_error": "A random sample, of 69 levels of 25 defects, was repeated in HSE06 in a cell about twice as large, at one k-point. In gaps over 2 eV the levels moved by 0.3% of the gap on average, the relaxation energies by 1.5% of their mean and the barriers by 5% of theirs. In narrower gaps those were 1.3%, 7% and 27%, the last mostly in a few cases. Cross-sections typically moved under twofold, but at worst by over 10⁵ (in Ge). By the later, fuller set of those repeats, about one in nine distances between the minima, and one in seven Huang–Rhys factors, moved by 10% or more. Searching 26 crossings in all coordinates changed their barriers by about 20% of their mean, and lowered 5 by over 0.1 eV. In a small cell, VASP's HSE06 repeated 172 sums of the two relaxation energies to 0.3% of their mean in the wider gaps, and to 0.5% in the narrower. In one more it ended in another electronic state, and was 55% higher. A barrier that rests on an extended curve is rough. Searching 61 defects again, with three times the random moves, found a lower state at 7 of their 183 stable charges (4%).", "definitions": "Q is the mass-weighted distance along the straight line from the higher charge's minimum (x = 0) to the lower's (x = 1). A charge's relaxation energy is its energy at the other's structure above its own minimum. Its phonon energy is from the cell's curvature along Q about that minimum, and its Huang–Rhys factor counts the phonons in its relaxation. A barrier on the curves is the least classical energy at which the two states meet, with the carrier at its band's edge. Tunnelling or a crossing off the line can make a real activation energy far lower, and a repulsive centre's field adds to it. Marcus's is (released − λ)²/4λ, for the mean relaxation energy λ, where the two are within twofold. A capture is inverted if it releases more than the final charge's relaxation energy. Light's energies are vertical ones, between the level and that band's edge. They're given where they lie in the gap and both charges keep the carrier on the defect, and don't show that it glows. A width is at half height, for a Gaussian. It takes one vibration along the line for all those in the cell, and so is narrower than they would give wherever soft and stiff ones both take part. A cross-section is for direct capture by many phonons alone, into one final structure, and is the coefficient over √(3kT/m), with the density-of-states mass. It leaves out capture through excited or hydrogen-like states, other vibrations, Auger capture and light, so a real one can be far larger. The carrier is taken to be in its band, though many oxides trap holes by themselves. A host's atom between the sites, with an empty site beside it, has sometimes just swung aside by about 1 Å, with its bonds whole. A small v is a vacancy.", "notes_with_values_in_HSE06_unless_they_name_another_method": ["In this host HSE06 traps a hole with no defect, about 0.11 eV from its band's edge. So a defect binds one only by as much as its level is deeper than that."], "band_gap_eV": {"HSE06": 5.72, "DD-r²SCAN": 6.58, "HISS": 6.58, "r²SCAN": 4.59}, "level_above_valence_band_eV": {"HSE06": 1.99, "DD-r²SCAN": 2.4, "HISS": 2.51, "r²SCAN": 1.17}, "distance_between_the_minima_u½Å": {"HSE06": 4.53, "DD-r²SCAN": 4.51, "HISS": 4.44, "r²SCAN": 4.35}, "longest_move_of_an_atom_Å": {"HSE06": 0.37, "DD-r²SCAN": 0.36, "HISS": 0.35, "r²SCAN": 0.36}, "part_of_each_relaxation_energy_from_ions_beyond_the_cell_eV": 0.28, "states": [{"charge": -1, "net_spin_μB": 1, "structure_in_HSE06": "One Ti lies on a 7-fold site of Hf, with 6 O at 1.73 to 2.25 Å. One O lies between the sites, with 1 O at 1.30 Å and 1 Hf at 2.37 Å. A 7-fold site of Hf is empty, 3.86 Å from the Ti and 1.86 Å from the O. A 3-fold site of O is empty, 4.46 Å from the Ti and 1.00 Å from the O. The two empty sites are 2.04 Å apart. Those two atoms are 4.60 Å apart.", "relaxation_is_a_rough_one_from_an_extended_curve_in": "r²SCAN", "relaxation_energy_eV": {"HSE06": 1.58, "DD-r²SCAN": 1.64, "HISS": 1.77, "r²SCAN": 1.32}, "phonon_energy_meV": {"HSE06": 22, "DD-r²SCAN": 23, "HISS": 24, "r²SCAN": 21}, "Huang_Rhys_factor": {"HSE06": 62.0, "DD-r²SCAN": 63.0, "HISS": 66.0, "r²SCAN": 52.0}}, {"charge": -2, "net_spin_μB": 0, "structure_in_HSE06": "One Ti lies on a 7-fold site of Hf, with 6 O at 1.72 to 2.24 Å. One O lies between the sites, with 1 O at 1.43 Å and 2 Hf at 2.22 to 2.42 Å. A 7-fold site of Hf is empty, 3.88 Å from the Ti and 2.12 Å from the O. A 3-fold site of O is empty, 4.47 Å from the Ti and 1.30 Å from the O. The two empty sites are 2.04 Å apart. Those two atoms are 4.89 Å apart.", "relaxation_energy_eV": {"HSE06": 1.63, "DD-r²SCAN": 1.69, "HISS": 1.73, "r²SCAN": 1.47}, "phonon_energy_meV": {"HSE06": 27, "DD-r²SCAN": 27, "HISS": 28, "r²SCAN": 26}, "Huang_Rhys_factor": {"HSE06": 54.0, "DD-r²SCAN": 55.0, "HISS": 56.0, "r²SCAN": 49.0}}], "electron_capture": {"reaction": "Ti_Hf–v_Hf(-1) + e⁻ → Ti_Hf–v_Hf(-2)", "centre": "repulsive", "energy_released_eV": {"HSE06": 3.73, "DD-r²SCAN": 4.18, "HISS": 4.07, "r²SCAN": 3.41}, "Marcus's_barrier_eV": {"HSE06": 0.71, "DD-r²SCAN": 0.95, "HISS": 0.77, "r²SCAN": 0.73}, "emitted_light_eV": {"HSE06": 2.11, "DD-r²SCAN": 2.49, "HISS": 2.33, "r²SCAN": 1.94}, "its_width_at_0_K_eV": {"HSE06": 0.52, "DD-r²SCAN": 0.53, "HISS": 0.54, "r²SCAN": 0.5}, "absorbed_light_that_frees_the_carrier_eV": {"HSE06": 5.31, "DD-r²SCAN": 5.83, "HISS": 5.83}, "direct_multiphonon_cross_section_at_300_K_cm²": {"HSE06": "under 1e-24", "DD-r²SCAN": "under 1e-24", "HISS": "under 1e-24", "r²SCAN": "under 1e-24"}, "in_HSE06": {"coupling_eV_per_u½Å": 0.013, "coupling_taken_at": "Ti_Hf–v_Hf(-2)", "Sommerfeld_factor_at_300_K": 0.009}}, "hole_capture": {"reaction": "Ti_Hf–v_Hf(-2) + h⁺ → Ti_Hf–v_Hf(-1)", "centre": "attractive", "energy_released_eV": {"HSE06": 1.99, "DD-r²SCAN": 2.4, "HISS": 2.51, "r²SCAN": 1.17}, "barrier_rests_on_an_extended_curve_in": "HSE06, DD-r²SCAN, HISS and r²SCAN", "barrier_on_the_curves_eV": {"HSE06": 0.04, "HISS": 0.09, "r²SCAN": 0.0}, "Marcus's_barrier_eV": {"HSE06": 0.02, "DD-r²SCAN": 0.08, "HISS": 0.08, "r²SCAN": 0.01}, "emitted_light_eV": {"HSE06": 0.41, "DD-r²SCAN": 0.75, "HISS": 0.74}, "its_width_at_0_K_eV": {"DD-r²SCAN": 0.53, "HISS": 0.57}, "absorbed_light_that_frees_the_carrier_eV": {"HSE06": 3.61, "DD-r²SCAN": 4.09, "HISS": 4.24, "r²SCAN": 2.65}, "doubts_on_the_cross_section": "A value over 1.4e-14 cm² passes what s-wave scattering allows at 300 K, so it only shows that the capture is very fast.", "direct_multiphonon_cross_section_at_300_K_cm²": {"HSE06": 3.7e-14, "DD-r²SCAN": 4.7e-15, "HISS": 7.1e-15, "r²SCAN": 7.8e-14}, "its_range_among_the_hybrids_in_decades": 0.9, "in_HSE06": {"coupling_eV_per_u½Å": 0.0068, "coupling_taken_at": "Ti_Hf–v_Hf(-1)", "Sommerfeld_factor_at_300_K": 30.0, "coefficient_at_300_K_cm³_per_s": 2.4e-07, "cross_section_cm²": {"150 K": 5.6e-14, "450 K": 2.9e-14}, "its_activation_energy_near_300_K_eV": -0.01}}, "agreement_between_methods": {"the_level_lies": {"in the gap's lower half": "HSE06, DD-r²SCAN, HISS and r²SCAN"}, "the_lower_barrier_on_the_curves_is": {"the hole's": "HSE06, DD-r²SCAN, HISS and r²SCAN"}, "the_electron's_capture_is": {"inverted": "HSE06, DD-r²SCAN, HISS and r²SCAN"}, "the_hole's_capture_is": {"inverted": "HSE06, DD-r²SCAN and HISS", "not inverted": "r²SCAN"}, "range_of_λ_among_the_hybrids_as_percent_of_its_mean": 9}, "atoms_in_HSE06": {"orbital_that_takes_the_carrier": "By Löwdin's projections at x = 0.5 and one k-point, which can make like atoms differ, it has 47% on O1 (mostly p) and 36% on O2 (mostly p), and 1% on the half of the atoms that is furthest from the defect.", "bonds_and_near_distances_that_change_most_Å_from_-1_to_-2": ["Hf3–O1 2.906 → 2.418", "O9–O1 4.024 → 4.344", "O3–O1 3.038 → 3.298", "O11–O1 2.973 → 3.226", "Hf3–O2 2.317 → 2.115", "Hf4–O2 2.314 → 2.124", "Hf3–O13 2.118 → 2.303", "Hf1–O1 2.367 → 2.217", "O2–O1 1.300 → 1.435"], "shortest_distances_between_a_vacancy's_neighbours_Å": ["O–O 1.30 → 1.43 (2.79 in the perfect crystal)", "O–O 2.72 → 2.79 (2.53 in the perfect crystal)", "O–O 2.76 → 2.75 (2.57 in the perfect crystal)", "O–O 2.81 → 2.81 (2.57 in the perfect crystal)", "O–O 2.85 → 2.86 (2.65 in the perfect crystal)", "O–O 2.88 → 2.87 (3.25 in the perfect crystal)"], "columns": "atom | place at x = 0, in Å from the defect's middle | move to x = 1, in Å | moments at x = 0 and 1, in μB | Bader charges likewise", "nearest_atoms": ["Ti1 | -1.51 -2.75 0.32 | -0.01 -0.01 0.01 | 0.00 0.00 | 2.38 2.38", "O1 | 0.21 1.43 -0.53 | 0.00 0.24 -0.28 | 0.50 0.00 | -0.36 -0.71", "O2 | 0.26 0.85 -1.69 | 0.01 -0.16 -0.17 | 0.41 0.00 | -0.46 -0.74", "O3 | -0.81 -1.43 -0.55 | -0.02 -0.02 0.02 | 0.00 0.00 | -1.14 -1.13", "O4 | 0.02 -3.81 0.51 | -0.01 -0.01 0.01 | 0.00 0.00 | -1.30 -1.30", "O5 | -0.93 -2.10 2.09 | -0.01 -0.01 0.02 | 0.00 0.00 | -1.32 -1.32", "O6 | -2.32 -4.05 -1.16 | 0.00 0.00 0.01 | 0.00 0.00 | -1.40 -1.40", "O7 | -3.19 -1.62 1.13 | -0.01 -0.01 0.01 | 0.00 0.00 | -1.41 -1.41", "Hf1 | -1.78 2.52 0.13 | 0.12 -0.03 -0.08 | 0.01 0.00 | 2.74 2.75", "O8 | -2.76 -4.26 1.41 | -0.01 -0.01 0.01 | 0.00 0.00 | -1.40 -1.40", "Hf2 | 0.92 2.11 2.48 | 0.00 -0.01 -0.01 | 0.00 0.00 | 2.73 2.73", "O9 | 1.97 -1.70 1.29 | 0.00 0.00 0.01 | 0.00 0.00 | -1.34 -1.34", "O10 | -0.85 3.03 1.93 | 0.02 -0.02 -0.01 | 0.00 0.00 | -1.38 -1.39", "O11 | 2.36 1.07 1.50 | 0.01 0.00 0.01 | 0.01 0.00 | -1.35 -1.36", "O12 | -0.51 3.99 -0.53 | -0.04 0.14 0.04 | 0.03 0.00 | -1.35 -1.35", "Hf3 | 1.80 2.12 -2.86 | -0.16 -0.07 0.15 | 0.01 0.00 | 2.76 2.77", "Hf4 | -1.37 -0.64 -2.37 | 0.05 0.02 0.01 | 0.01 0.00 | 2.75 2.76", "O13 | 2.75 3.59 -4.06 | -0.02 0.01 0.02 | 0.00 0.00 | -1.41 -1.41"]}, "curves_in_HSE06": {"columns": "x | Q in u½Å | the cell's energy in eV above its own minimum, of Ti_Hf–v_Hf(-1) | of Ti_Hf–v_Hf(-2). Brackets mark a point that the curve leaves out, as one charge's electrons are changing their state there or before it, and a dash one that wasn't obtained.", "points": ["-1.51 | -6.85 | 2.631 | (5.896)", "-1.12 | -5.07 | 1.412 | 4.439", "-0.72 | -3.28 | 0.591 | 3.226", "-0.33 | -1.52 | 0.130 | 2.166", "0.00 | 0.00 | 0.000 | 1.342", "0.25 | 1.13 | 0.078 | 0.809", "0.50 | 2.26 | 0.318 | 0.384", "0.75 | 3.40 | 0.728 | 0.102", "1.00 | 4.53 | 1.291 | 0.000", "1.30 | 5.87 | (1.806) | 0.163", "1.56 | 7.08 | – | 0.623", "1.83 | 8.26 | – | 1.425", "2.09 | 9.44 | – | 2.627"]}, "host_crystal": {"primitive_cell_Å": ["5.1136 0.0000 -0.0068", "0.0000 5.1816 0.0000", "-0.8647 0.0000 5.2237"], "supercell_matrix": [[-1, 2, -1], [1, 2, 1], [2, -1, -1]], "nearest_image_Å": 12.4, "means_over_directions_in_r²SCAN": {"optical_permittivity": 4.55, "static_permittivity": 17.6, "mean_longitudinal_optical_phonon_meV": 83}, "masses_of_one_band_and_valley_in_HSE06": {"electron": {"density_of_states": 1.6, "harmonic_mean": 1.3}, "hole": {"density_of_states": 3.1, "harmonic_mean": 2.7}}}, "run_times": ["HSE06 relaxation and search for lower electronic states in our DFT code, 3 runs (143 atoms): 32 to 42 s each on one H100.", "HSE06 in our DFT code: both charges' relaxations, the points of both curves, and the searches for lower electronic states (143 atoms): 247 s on one H100.", "HSE06 relaxation of the perfect supercell, and band edges in the primitive cell, in our DFT code (144 atoms): 19 s on one H200.", "HSE06 electron–phonon couplings with the band edges in our DFT code (143 atoms): 177 s on one H100.", "DD-r²SCAN in our DFT code: both charges' relaxations, the points of both curves, and the searches for lower electronic states (143 atoms): 291 s on one H100.", "DD-r²SCAN relaxation of the perfect supercell, and band edges in the primitive cell, in our DFT code (144 atoms): 17 s on one H200.", "HISS in our DFT code: both charges' relaxations, the points of both curves, and the searches for lower electronic states (143 atoms): 326 s on one H100.", "HISS relaxation of the perfect supercell, and band edges in the primitive cell, in our DFT code (144 atoms): 49 s on one H200.", "r²SCAN in our DFT code: both charges' relaxations, the points of both curves, and the searches for lower electronic states (143 atoms): 1,229 s on 32 vCPUs (AMD EPYC 9755).", "r²SCAN relaxation of the perfect supercell, and band edges in the primitive cell, in our DFT code (144 atoms): 20 s on 32 vCPUs (AMD EPYC)."]}